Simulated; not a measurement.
{"formula": "YPdCuSn2", "space_group": "I-4m2", "property": "optical response and colour of a metal", "method": {"name": "r²SCAN", "program": "dft", "known_error": "In our tests on 21 metals, its reflectance near 633 nm missed the measured one by 4 percentage points in the median, but by 19 to 28 in copper, TiN and AuAl₂, and in an earlier test by 38 in VN."}, "notes": ["The spectrum is that of independent particles, without local fields or spin–orbit coupling. The free electrons' damping isn't calculated, but taken as 0.1 eV. The transitions between bands are smeared by 0.1 eV, and their lifetimes, which would smooth peaks and dips, are left out.", "A reflectance is a flat surface's at normal incidence, and the colour is that of its mirror reflection in daylight. They and ε are means over polarisations. The film is free-standing and has that mean ε, and the sunlight is AM1.5G. The sphere is far smaller than the wavelength, and a value for a range is a mean over photon energy.", "r²SCAN puts the filled d bands of Cu too high, so any transitions from them begin too low, in a true metal by some tenths of an eV.", "The lowest plasmon is taken as the first energy at which ε₁ rises through zero with an ε₂ under 2, or under 5 if that zero is sharp. The strongest peak of energy loss can lie far higher. Over 8 eV ε₁ often grazes zero, so the plasmon can be many eV wide, and another zero could have counted. Its energy hasn't been tested against measurement."], "structure": {"cell": {"a": 4.355, "c": 11.174}, "sites": [["Y", "2a", 0, 0, 0], ["Pd", "2c", 0, 0.5, 0.25], ["Cu", "2d", 0, 0.5, 0.75], ["Sn", "4e", 0, 0, 0.3765]], "relaxed_in": "r²SCAN", "starting_structure": "a guess, made by putting other elements into a structure that a learned potential had relaxed, and scaling its cell"}, "values": {"unscreened_plasma_energy_of_free_electrons_eV": 5.38, "least_unscreened_plasma_energy_over_polarisations_eV": 4.79, "polarisation_of_plasmon_and_onset": "along c", "lowest_plasmon_eV": 13.0, "interband_onset_eV": null, "reflectance_percent": {"450 nm": 43, "550 nm": 45, "633 nm": 50, "650 nm": 52}, "permittivity_at_633_nm": {"ε1": -2.0, "ε2": 13}, "interband_ε2": {"0.5 eV": 20, "0.75 eV": 24, "1 eV": 23, "1.25 eV": 14, "1.5 eV": 15, "2 eV": 12, "3 eV": 12, "5 eV": 8.3}, "plasmonic_quality_−ε1/ε2_at_633_nm": 0.16, "colour_CIELAB": {"L*": 73, "a*": 2, "b*": 3, "C*": 3}, "sunlight_absorbed_by_an_opaque_piece_percent": 44, "daylight_through_a_10_nm_film_percent": 35, "width_of_hyperbolic_range_eV": 0.0, "absorption_of_a_small_sphere_in_water_um2_per_um3": {"400 to 700 nm": 19, "700 to 1350 nm": 7.4}, "mean_interband_ε2_from_800_to_2500_nm": 19}, "ground_state": {"method": "r²SCAN", "program": "dft", "energy_above_hull_meV_per_atom": 90, "magnetic_order": "none"}, "notes_on_the_results": {"notes": ["The free electrons' plasma energy is 5.38 eV (4.8 across c and 6.4 along c). The plasmon is given for light polarised along c, where the crystal conducts best. That polarisation's ε₁ first rises through zero at 3.41 eV, but with an ε₂ of 9.8 that is too damped to count as a plasmon. The lowest zero that is sharp, or has little loss, is the plasmon at 13.00 eV.", "Up to 8 eV, the mean ε₂ of the transitions between bands has local peaks of 28 at 0.9 eV and 17 at 1.7 eV. For light polarised along c, the ε₂ of the transitions between bands is already over 1 at 0.3 eV, the lowest energy that is looked at, so no onset is given. A clear window, in which it stays under 1 just above the plasmon, is looked for only where the plasmon lies under 5 eV.", "At 633 nm, depending on the polarisation, it reflects 47% across c and 55% along c, a contrast of 8 points.", "The absorption of a small sphere of it in water has no strong, clear peak between 0.5 and 5 eV, but rises to 64 μm² per μm³ by 5 eV. The sphere's plasmon needs ε₁ near −3.5 and a small ε₂.", "From 2.01 eV to 3.41 eV, ε₁ is negative for one polarisation and positive for another, and that is the widest of several such stretches. But to count as hyperbolic it has to be larger in size than ε₂ in both, and no such range is 0.05 eV wide. Within that stretch it comes nearest at 2.17 eV, where ε is 2.4 + 12i across c and −2.4 + 12i along c."]}, "run_times": {"this_property": ["r²SCAN single point with independent-particle optics (5 atoms, 576 k-points, 80 bands, k·p interpolation between the k-points): 37 s on 4 vCPUs (AMD EPYC)."]}}